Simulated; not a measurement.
{"formula": "Ba4Mn2PtO10", "space_group": "Cmce", "property": "electric field gradients and quadrupole couplings", "method": {"name": "r²SCAN+U (U = 1.7 eV on Mn)", "program": "dft", "known_error": "In our tests on 74 crystals, none a known magnet or with a U, 83 quadrupole couplings lay typically 10% from the measured ones, but small ones can be far off, and in four salts with nearly degenerate d orbitals Fe's Mössbauer splittings were mostly 1.6 to 3 times too large."}, "notes": ["The gradients are for atoms at rest. Vzz is the tensor's principal value of largest size. A coupling is the size of eQVzz/h, for the isotope's tabulated quadrupole moment Q (Stone, IAEA, INDC(NDS)-0833, 2021). A site's number counts its element's sites in the structure's order.", "Spin–orbit coupling is left out, which can move the gradients at and beside Pt. In our tests it moved some heavy elements' by next to nothing, and Bi's in Bi₂Se₃ by over half.", "The gradients are those of the magnetic state, whose order, uneven filling of the orbitals or slight distortion can give a site a gradient or an asymmetry that the structure's symmetry forbids. Where it makes a site's atoms differ, the largest is given. An NQR line leaves out the hyperfine field of that order, which would split it.", "The remaining notes are on the crystal's structure and ground state.", "In our tests on oxides, the gap in r²SCAN with a U missed measured ones by 0.5 eV on average, and was about as often too wide as too narrow.", "With spin–orbit coupling a gap in r²SCAN+U is usually too narrow, so it needn't be nearer the real one than the gap without.", "r²SCAN+U can choose the wrong magnetic order, or give one to a crystal that really has none."], "caution": "Some of these results are doubtful; see the notes after them.", "structure": {"cell": {"a": 5.689, "b": 13.194, "c": 13.088}, "sites": [["Ba", "8f", 0, 0.0326, 0.3575], ["Ba", "8f", 0, 0.239, 0.1141], ["Mn", "8f", 0, 0.1313, 0.844], ["Pt", "4a", 0, 0, 0], ["O", "8e", 0.25, 0.3782, 0.25], ["O", "8f", 0, 0.0301, 0.1516], ["O", "8f", 0, 0.2322, 0.3468], ["O", "16g", 0.2216, 0.1111, 0.9567]], "relaxed_in": "r²SCAN+U (U = 1.7 eV on Mn)", "starting_structure": "a guess, made by putting other elements into another crystal's structure, and relaxing or resizing it with learned potentials"}, "values": {"sites": {"Ba1": {"Vzz_1e21_V_per_m2": 8.13, "asymmetry": 0.55, "isotope": "137Ba", "quadrupole_coupling_size_MHz": 46.4, "highest_NQR_line_MHz": 24.3}, "Ba2": {"Vzz_1e21_V_per_m2": 6.66, "asymmetry": 0.1, "isotope": "137Ba", "quadrupole_coupling_size_MHz": 38.0, "highest_NQR_line_MHz": 19.0}, "Mn": {"Vzz_1e21_V_per_m2": -1.15, "asymmetry": 0.81, "Vzz_axis": "towards a neighbouring O", "isotope": "55Mn", "quadrupole_coupling_size_MHz": 9.18, "highest_NQR_line_MHz": 2.51}, "Pt": {"Vzz_1e21_V_per_m2": null}, "O1": {"Vzz_1e21_V_per_m2": 10.1, "asymmetry": 0.15, "isotope": "17O", "quadrupole_coupling_size_MHz": 6.28, "highest_NQR_line_MHz": 1.87}, "O2": {"Vzz_1e21_V_per_m2": 10.6, "asymmetry": 0.67, "isotope": "17O", "quadrupole_coupling_size_MHz": 6.56, "highest_NQR_line_MHz": 1.83}, "O3": {"Vzz_1e21_V_per_m2": 8.56, "asymmetry": 0.01, "isotope": "17O", "quadrupole_coupling_size_MHz": 5.3, "highest_NQR_line_MHz": 1.59}, "O4": {"Vzz_1e21_V_per_m2": -10.7, "asymmetry": 0.73, "isotope": "17O", "quadrupole_coupling_size_MHz": 6.6, "highest_NQR_line_MHz": 1.83}}}, "ground_state": {"method": "r²SCAN+U", "program": "dft", "energy_above_hull_meV_per_atom": 0, "magnetic_order": "antiferromagnetic"}, "notes_on_the_results": {"notes": ["In 10²¹ V/m², Vzz comes out as −4.1 (asymmetry 0.74) at Pt. That isn't given as a value, since it's what is left of large parts that cancel, on which our codes have disagreed.", "By Löwdin's projections, Mn's d orbitals hold 5.02 electrons, and dxy + dx²−y² − (dxz + dyz)/2 − dz² is −0.08, with z along the axis of Vzz. These counts move charge from anions to cations, so they compare only between sites with like neighbours, and to about 0.03 electron. A positive imbalance makes Vzz more positive, but uneven p orbitals, which aren't counted, often outweigh it.", "Where the asymmetry is near 1, Vzz's sign and axis say little.", "The remaining notes are on the crystal's structure and ground state.", "The ground state's band edges weren't searched for again with spin–orbit coupling, so its gap with that may be too wide."]}, "run_times": {"this_property": ["r²SCAN+U single point with electric field gradients (34 atoms, 80 k-points, spin-polarised): 95 s on 16 vCPUs (AMD EPYC).", "r²SCAN+U single point (34 atoms, 80 k-points, spin-polarised): 96 s on 16 vCPUs (AMD EPYC).", "Together these used 51 vCPU-minutes."]}}